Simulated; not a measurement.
{"formula": "FePO4", "space_group": "Cmcm", "property": "core-level binding energy in X-ray photoemission", "of": {"line": "P 2p3/2"}, "method": {"name": "HSE06 without the valence electrons' spin–orbit coupling, with a core electron taken out of one atom in a supercell of 96 atoms, and the valence electrons relaxed (ΔSCF)", "program": "dft", "known_error": "In our tests without moments, this calculation in HSE06 missed 25 measured lines of B to Ti by 0.45 eV on average, mostly on the low side."}, "notes": ["The spins were started in the crystal's antiferromagnetic order, but without its U.", "Counted from the valence band's top, an energy tells as much of that top as of the atom's charge, and a spectrum that is counted from the Fermi level would lie higher.", "The energies are the calculation's own, with no measured line to set their scale. In the supercell, the DFT code's search for a lower state of the electrons was off. Satellites, vibrations and surfaces are left out.", "The remaining notes are on the crystal's structure and ground state.", "In our tests on oxides, the gap in r²SCAN with a U missed measured ones by 0.5 eV on average, and was about as often too wide as too narrow.", "r²SCAN+U can choose the wrong magnetic order, or give one to a crystal that really has none."], "caution": "The crystal's structure or ground state is in some doubt; see the notes after the results.", "structure": {"cell": {"a": 5.233, "b": 7.805, "c": 6.363}, "sites": [["Fe", "4a", 0, 0, 0], ["P", "4c", 0, 0.3491, 0.25], ["O", "8f", 0, 0.2423, 0.0511], ["O", "8g", 0.2432, 0.4659, 0.25]], "relaxed_in": "r²SCAN+U (U = 2.5 eV on Fe)", "starting_structure": "a calculated one from the Materials Project"}, "values": {"binding_energy_from_the_valence_band_top_eV": 129.96, "counted_from": "the valence band's top"}, "ground_state": {"method": "r²SCAN+U", "program": "dft", "energy_above_hull_meV_per_atom": 0, "magnetic_order": "antiferromagnetic"}, "notes_on_the_results": {"notes": ["The same calculation in plain r²SCAN gives 132.72 eV. Part of that difference is the core's own, and alike in all of the element's crystals.", "The hole leaves the supercell charged. The DFT code adds 0.43 eV for its periodic images, with the electrons' permittivity of 4.3 to 5.2 that it gives in PBEsol+U.", "The remaining notes are on the crystal's structure and ground state.", "In rougher runs, whose k-points may differ, another magnetic order has nearly the lowest one's energy, and a gap in r²SCAN+U that is about 0.3 eV narrower."]}, "run_times": {"this_property": ["HSE06 single point (12 atoms, 32 k-points, spin-polarised): 14 s on 16 vCPUs (AMD EPYC).", "PBEsol+U DFPT permittivity and Born charges with their ground state (12 atoms, 144 k-points, 576-point k-mesh for the field's response in a reduced basis, spin-polarised): 2.8 min on 16 vCPUs (AMD EPYC).", "pydefect, image-charge correction: 2 s on 4 vCPUs (AMD EPYC).", "HSE06 ΔSCF core-level binding energy from a ground state and a core-hole run (96 atoms, 4 k-points, spin-polarised): 36 min on 32 vCPUs (Intel Xeon).", "r²SCAN+U single point (12 atoms, 32 k-points, spin-polarised): 7 s on 4 vCPUs (AMD EPYC).", "r²SCAN single point (12 atoms, 32 k-points, spin-polarised): 7 s on 4 vCPUs (AMD EPYC).", "r²SCAN ΔSCF core-level binding energy from a ground state and a core-hole run (96 atoms, 4 k-points, spin-polarised): 2.4 min on 16 vCPUs (AMD EPYC).", "Together these used 21 vCPU-hours."]}}